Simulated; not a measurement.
{"formula": "TiCoNiGe", "space_group": "F-43m", "property": "magnetic ground state among collinear orders", "method": {"name": "r²SCAN", "program": "dft", "known_error": "On metals of V to Ni other than oxides and halides in our tests, it told rightly whether a magnet has a net moment or is an antiferromagnet in 82 of 96, made strong magnets' net moments 14% too large on average, and gave moments to 13 of 22 that have no magnetic order. Its competing phases and elements may have used any of our builds. Put on one zero, their energies agreed within 0.13 meV per atom in nine of ten, but about one magnetic run in fifty ended in another state."}, "notes": ["The moments are spins alone, and a site's is that within a sphere whose radius is about 0.4 of its atom's shortest bond.", "r²SCAN puts the magnetic metals Cr, Fe and Co too low in energy beside many of their compounds, so one that has been made can seem unstable, most of all where that element is among its competing phases.", "Plain r²SCAN's moments in the antiferromagnetic metals that we tested were about right where the measured ones are large, but 1 to 2 μB too high where those are about 2 μB or less. Plain r²SCAN also gives moments, small or large, to many metals that have no magnetic order."], "caution": "Some of these results are doubtful; see the notes after them.", "values": {"magnetic_order": "antiferromagnetic", "kind_of_order_is_decided_in_this_method": true, "net_moment_μB_per_formula_unit": 0.0, "site_moments_μB": {"Co": [1.32, -1.32], "Ni": [0.22, -0.22]}, "list_of_orders": [{"order": "the ground state's order (spins opposed in half of the Co–Co pairs at 4.13 Å and all at 5.84 Å)", "energy_meV_per_magnetic_atom": -41}, {"order": "spins opposed in 2/3 of the Co–Co pairs at 4.13 Å and 1/3 at 5.84 Å", "energy_meV_per_magnetic_atom": -7.9}, {"order": "parallel spins", "energy_meV_per_magnetic_atom": 0}, {"order": "spins opposed in 2/3 of the Co–Co pairs at 4.13 Å and none at 5.84 Å", "energy_meV_per_magnetic_atom": 3.2}]}, "structure": {"cell": {"a": 5.832}, "sites": [["Ti", "4a", 0, 0, 0], ["Co", "4c", 0.25, 0.25, 0.25], ["Ni", "4d", 0.75, 0.75, 0.75], ["Ge", "4b", 0.5, 0.5, 0.5]], "relaxed_in": "r²SCAN", "starting_structure": "a calculated one from the Open Quantum Materials Database"}, "ground_state": {"method": "r²SCAN", "program": "dft", "energy_above_hull_meV_per_atom": 119}, "notes_on_the_results": {"notes": ["By their coarse meshes of k-points, the list's energies can be several meV off.", "Spins are opposed in half of the Co–Co pairs at 4.12 Å and in all at 5.83 Å. The spins form alternating (111) layers, 3.4 Å apart.", "This is the lowest state found from six collinear starts. The list's distances and energies, per Co, are from rougher runs with fewer k-points, on the structure relaxed from parallel spins. With the two compared states relaxed and with the full k-points, this state lies 49 meV per Co below parallel spins. The list leaves out the state without moments, which lies at +143.", "In its magnetic order, a distortion strains the crystal by up to 0.6% and shifts atoms by up to 0.03 Å, which is averaged out in the structure that is given."]}}